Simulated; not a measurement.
{"molecule": "RhH(chd)", "what": "The cross section and rate for the ionisation of (1,3-cyclohexadiene)hydridorhodium by electrons, with its polarisability, in the gas", "formula": "C6H9Rh", "ligands": {"chd": "1,3-cyclohexadiene"}, "about": "Each species is calculated as one molecule in vacuum, in its lowest form found. Molecules are chosen to fill series, and some have never been made.", "series": ["The ions of MH(chd), in the gas", "The ions of Rh(chd)X, in the gas", "The ions of RhHL (L neutral), in the gas"], "method": {"structure": "The lowest form found of the neutral, a singlet, from starts that the learned potential OrbMol-v2 proposed. It was relaxed in ωB97X-D3(BJ), in PySCF.", "cross_section": "The binary-encounter-Bethe (BEB) model of Kim and Rudd (Phys. Rev. A 50, 3954), a formula with no fitted constant, on the binding and kinetic energies of Hartree–Fock orbitals from PySCF 2.15.1. Those are in def2-TZVP. The level with the largest share (37%) of the orbital that ωB97X-D3(BJ)'s ion lacks is moved to ωB97M-V's vertical ionisation energy, as is any that lies above that, and the others keep Hartree–Fock's energies, which are often too deep. The rates depend strongly on those levels, so they're rougher than the peak. It's the total over all the ions that a collision gives, but leaves out excitation followed by autoionisation. Orbitals of like energies are listed together. Atoms beyond Ne have that basis uncontracted, and SBKJC core potentials, after Huo and Kim (Chem. Phys. Lett. 319, 576). Ionisation from those cores is left out.", "on_G₀W₀'s_levels": "The same sum, on ωB97X-D3(BJ)'s orbitals in that basis, with their binding energies from PySCF's G₀W₀ (density-fitted, by analytic continuation), and with no level moved. Each estimates a band of the photoelectron spectrum, without spin–orbit coupling, though beyond about 20 eV a real band often breaks up into satellites. Levels that DFT puts deeper than 40 eV only keep DFT's energies, and are marked so. A level's make-up is Löwdin's, in the free atoms' orbitals.", "dipole_and_polarisability": "ωB97M-V without its VV10 term, in PySCF, with all electrons in x2c-TZVPPall and diffuse functions. The polarisability is the electronic part alone, from the dipole in small static fields."}, "checks_against_measurements": ["On 1 measured peak cross section of a transition metal's compound, BEB on Hartree–Fock's levels is off by 0.30 Å² (2.0%), but that is too few to judge. BEB on G₀W₀'s levels is off by 9.7%.", "The rates, and the cross sections away from the peak, aren't checked.", "On 23 measured first photoelectron bands of transition metals' compounds (mostly closed shells), G₀W₀ is off by a mean of 0.25 eV (2.6%) and at most 0.7 eV, which passes the limit of 5% that was set beforehand. Their deeper levels aren't checked.", "On 16 measured polarisabilities (of hydrides, halides, three metallocenes and OsO4), ωB97M-V is off by a mean of 0.31 Å³ (3.6%), which passes the limit of 6% that was set beforehand, as do its trends. It had no case like this one, so this counts as unchecked."], "vertical_ionisation_energy_eV": {"ωB97M-V": 7.37, "PBE0-D3(BJ)": 7.3, "r²SCAN-D4": 7.33, "B2GP-PLYP-D3(BJ)": 7.59, "CCSD(T)": 7.55}, "Hartree–Fock_orbitals_[binding_eV,kinetic_eV,electrons]": [[8.5, 34.5, 2], [9.4, 60.1, 2, "moved to the ionisation energy"], [10.2, 62.6, 4], [10.9, 69.5, 2], [11.0, 42.1, 2], [12.4, 36.5, 2], [13.2, 35.2, 2], [13.5, 35.3, 2], [14.1, 28.8, 2], [15.7, 33.0, 4], [16.2, 34.4, 2], [17.0, 25.2, 2], [18.5, 34.1, 2], [19.2, 26.3, 2], [22.4, 37.3, 2], [23.1, 37.2, 2], [27.7, 39.3, 4], [31.1, 37.7, 2], [63.2, 64.7, 6], [100.6, 43.1, 2], [306.0, 435.9, 12]], "BEB_cross_section_Å²": {"8 eV": 0.108, "10 eV": 0.744, "12 eV": 1.89, "15 eV": 4.14, "20 eV": 8.3, "30 eV": 14.4, "50 eV": 19.4, "70 eV": 20.5, "100 eV": 20.0, "200 eV": 16.1, "500 eV": 9.51, "1000 eV": 5.79}, "its_peak": {"eV": 74, "Å²": 20.5}, "BEB_rate_coefficient_for_Maxwellian_electrons_m³_per_s": {"kT = 2 eV": {"value": 1e-15, "with_the_methods'_highest_and_lowest_ionisation_energies": [9.7e-16, 1.1e-15]}, "kT = 3 eV": {"value": 6.3e-15, "with_the_methods'_highest_and_lowest_ionisation_energies": [6e-15, 6.3e-15]}, "kT = 5 eV": {"value": 3.3e-14, "with_the_methods'_highest_and_lowest_ionisation_energies": [3.2e-14, 3.3e-14]}, "kT = 10 eV": {"value": 1.5e-13, "with_the_methods'_highest_and_lowest_ionisation_energies": [1.5e-13, 1.5e-13]}}, "on_G₀W₀'s_levels": {"G₀W₀_levels_[binding_eV,kinetic_eV,electrons,make-up]": [[7.5, 56.5, 2, "65% Rh 4d"], [8.2, 58.3, 4, "66% Rh 4d, 23% C 2p"], [8.3, 70.9, 2, "91% Rh 4d"], [9.3, 49.1, 2, "44% Rh 4d, 40% C 2p"], [10.5, 41.8, 2, "35% Rh 4d, 31% C 2p"], [11.5, 36.1, 2, "71% C 2p, 24% H 1s"], [12.2, 37.0, 2, "68% C 2p, 23% H 1s"], [12.4, 33.1, 2, "76% C 2p"], [13.1, 30.5, 2, "60% C 2p, 30% H 1s"], [14.3, 33.8, 4, "72% C 2p, 21% H 1s"], [14.6, 34.7, 2, "83% C 2p"], [15.7, 25.9, 2, "67% C 2p, 25% H 1s"], [16.7, 34.5, 2, "38% C 2p, 36% H 1s"], [17.4, 26.3, 2, "62% C 2p, 26% H 1s"], [19.7, 38.1, 2, "45% C 2p, 33% C 2s"], [20.3, 38.1, 2, "41% C 2p, 35% C 2s"], [23.8, 40.2, 4, "58% C 2s, 24% C 2p"], [26.4, 38.3, 2, "67% C 2s"], [55.5, 65.1, 6, "99% Rh 4p", "DFT's"], [88.8, 43.8, 2, "97% Rh 4s", "DFT's"], [280.0, 435.5, 12, "99% C 1s", "DFT's"]], "BEB_cross_section_Å²": {"8 eV": 0.0943, "10 eV": 1.26, "12 eV": 2.83, "15 eV": 5.77, "20 eV": 10.8, "30 eV": 17.7, "50 eV": 23.0, "70 eV": 24.0, "100 eV": 23.2, "200 eV": 18.4, "500 eV": 10.8, "1000 eV": 6.54}, "its_peak": {"eV": 71, "Å²": 24.0}, "BEB_rate_coefficient_for_Maxwellian_electrons_m³_per_s": {"kT = 2 eV": 1.5e-15, "kT = 3 eV": 8.8e-15, "kT = 5 eV": 4.4e-14, "kT = 10 eV": 1.9e-13}, "agreement": "Its first level, at 7.45 eV, is 1% above ωB97M-V's vertical ionisation energy without its spin–orbit shift. Its peak is 17% above that on Hartree–Fock's levels, and its rate at kT = 3 eV is 41% above theirs."}, "in_ωB97M-V": {"dipole_moment_D": 2.44, "mean_polarisability_Å³": 15.2}, "atoms_in_ωB97X-D3(BJ)_Å": "Rh 0.000 0.000 0.000; H -0.441 -1.196 0.962; C 1.143 2.634 0.423; C 1.897 1.742 1.425; C 1.743 0.272 1.069; C 2.002 -0.153 -0.273; C 1.569 0.779 -1.296; C 0.900 1.928 -0.895; H 1.695 3.575 0.243; H 0.167 2.934 0.841; H 2.974 1.991 1.431; H 1.531 1.920 2.447; H 1.967 -0.441 1.868; H 2.458 -1.111 -0.534; H 1.577 0.471 -2.346; H 0.384 2.508 -1.668", "run_times": ["ωB97X-D3(BJ) relaxations of a neutral species, with its vibrations, and its single points in four functionals and with spin–orbit coupling, and its ions at that structure, its Hartree–Fock orbitals and its dipole in small fields, in PySCF (16 atoms): 884 s on 8 vCPUs (Intel Xeon).", "ωB97X-D3(BJ) single points of a neutral and its cation, with the neutral's Hartree–Fock orbitals and G0W0 levels, in PySCF (16 atoms): 152 s on 8 vCPUs (AMD EPYC)."]}